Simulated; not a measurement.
{"formula": "Sr5FeTi4O15", "space_group": "C2/m", "property": "band gap", "method": {"name": "HSE06, without phonons or spin–orbit coupling", "program": "dft", "known_error": "In our tests on 44 magnetic insulators of 3d metals, HSE06 missed the measured gap, mostly an edge of absorption, by 0.7 eV on average, and was usually too wide."}, "notes": ["The remaining notes are on the crystal's structure and ground state.", "r²SCAN+U can choose the wrong magnetic order, or give one to a crystal that really has none."], "values": {"band_gap_eV": 1.77, "gap_type": null, "least_direct_gap_eV": null, "sizes_of_the_largest_moments_within_atomic_spheres_μB": {"Fe": 3.3}}, "structure": {"cell": {"a": 16.477, "b": 5.535, "c": 6.76, "beta": 105.37}, "sites": [["Sr", "2a", 0, 0, 0], ["Sr", "4i", 0.1983, 0, 0.7963], ["Sr", "4i", 0.4014, 0, 0.5997], ["Fe", "2c", 0, 0, 0.5], ["Ti", "4i", 0.2012, 0, 0.296], ["Ti", "4i", 0.4018, 0, 0.1021], ["O", "2b", 0, 0.5, 0], ["O", "4f", 0.25, 0.25, 0.5], ["O", "4i", 0.0949, 0, 0.4053], ["O", "4i", 0.297, 0, 0.1944], ["O", "8j", 0.0518, 0.2528, 0.703], ["O", "8j", 0.1486, 0.2497, 0.1041]], "relaxed_in": "r²SCAN+U (U = 2.5 eV on Fe and 1.4 eV on Ti)", "starting_structure": "a calculated one from the Alexandria database"}, "ground_state": {"method": "r²SCAN+U", "program": "dft", "energy_above_hull_meV_per_atom": 17, "band_gap_eV": 0.73, "magnetic_order": "antiferromagnetic"}, "notes_on_the_results": {"notes": ["Whether the gap is direct is left open, since the calculated cell, of 50 atoms, is nearly 10 copies of a smaller one, whose bands it folds together."]}, "run_times": {"this_property": ["HSE06 single point with band energies (50 atoms, 18 k-points, bands at 10 k-points, spin-polarised): 2.2 min on 32 vCPUs (AMD EPYC)."]}}